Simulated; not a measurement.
{"formula": "ZrSnGe2O7", "space_group": "C2", "property": "infrared spectrum", "method": {"name": "r²SCAN, from the harmonic vibrations at Γ and the Born charges", "program": "dft", "known_error": "In our tests of r²SCAN on 200 measured infrared and Raman lines of 41 crystals, half of the frequencies were within 1.6% and nine in ten within 7%, soft ones worst, but no intensity was compared with a measurement."}, "notes": ["By symmetry, the optical modes are 14A + 16B, seen in both Raman and infrared spectra.", "Only a few kinds of bond are examined in naming a mode's motion, so it may also stretch others.", "The lines are at their harmonic, transverse frequencies, and a negative one is imaginary. Stability away from Γ wasn't calculated. Intensities are areas, averaged over directions and for a mole of the formula as it's written. A relative one has the largest as 100. Brackets give the direction of the field that is absorbed. Only the main shares of the kinetic energy are given.", "The values leave out spin–orbit coupling.", "The remaining notes are on the crystal's structure and ground state.", "The gap in r²SCAN is typically 20 to 30% too narrow, by our tests."], "caution": "Some of these results are doubtful; see the notes after them.", "structure": {"cell": {"a": 7.2, "b": 8.723, "c": 4.869, "beta": 100.3}, "sites": [["Zr", "2a", 0, 0, 0], ["Sn", "2a", 0, 0.4004, 0], ["Ge", "4c", 0.2196, 0.6837, 0.432], ["O", "2b", 0, 0.6179, 0.5], ["O", "4c", 0.1255, 0.1995, 0.2478], ["O", "4c", 0.1892, 0.849, 0.2248], ["O", "4c", 0.1984, 0.0336, 0.7517]], "relaxed_in": "r²SCAN", "starting_structure": "a calculated one from the Open Quantum Materials Database"}, "values": {"infrared_active_lines": 30, "strongest_line_cm-1": null, "as_calculated_for_the_unstable_structure": {"strongest_line_cm-1": 695, "its_intensity_km_per_mol": 2003, "total_intensity_km_per_mol": 10906, "highest_polar_longitudinal_frequency_cm-1": 912, "lines": [{"frequency_cm-1": -41, "symmetry": "B (⊥ b)", "relative_intensity": 16, "raman_active": true, "kinetic_energy": "Sn 50%, O 38%"}, {"frequency_cm-1": 80, "symmetry": "B (⊥ b)", "relative_intensity": 0, "raman_active": true, "kinetic_energy": "Sn 39%, O 36%, Zr 20%"}, {"frequency_cm-1": 100, "symmetry": "B (⊥ b)", "relative_intensity": 10, "raman_active": true, "kinetic_energy": "O 47%, Sn 41%"}, {"frequency_cm-1": 137, "symmetry": "A (∥ b)", "relative_intensity": 2, "raman_active": true, "kinetic_energy": "O 68%, Ge 23%", "motion": "bends Ge₂O₇ groups"}, {"frequency_cm-1": 141, "symmetry": "A (∥ b)", "relative_intensity": 2, "raman_active": true, "kinetic_energy": "Sn 57%, Ge 19%"}, {"frequency_cm-1": 147, "symmetry": "B (⊥ b)", "relative_intensity": 10, "raman_active": true, "kinetic_energy": "Ge 47%, O 36%", "motion": "turns Ge₂O₇ groups"}, {"frequency_cm-1": 165, "symmetry": "A (∥ b)", "relative_intensity": 8, "raman_active": true, "kinetic_energy": "O 72%, Ge 22%", "motion": "turns Ge₂O₇ groups"}, {"frequency_cm-1": 203, "symmetry": "A (∥ b)", "relative_intensity": 6, "raman_active": true, "kinetic_energy": "O 63%, Zr 20%, Ge 16%", "motion": "bends Ge₂O₇ groups"}, {"frequency_cm-1": 208, "symmetry": "B (⊥ b)", "relative_intensity": 13, "raman_active": true, "kinetic_energy": "O 53%, Zr 33%"}, {"frequency_cm-1": 237, "symmetry": "B (⊥ b)", "relative_intensity": 41, "raman_active": true, "kinetic_energy": "O 71%, Zr 18%"}, {"frequency_cm-1": 258, "symmetry": "B (⊥ b)", "relative_intensity": 28, "raman_active": true, "kinetic_energy": "O 60%, Zr 21%, Ge 19%", "motion": "bends Ge₂O₇ groups"}, {"frequency_cm-1": 278, "symmetry": "B (⊥ b)", "relative_intensity": 20, "raman_active": true, "kinetic_energy": "O 82%", "motion": "bends Ge₂O₇ groups"}, {"frequency_cm-1": 287, "symmetry": "A (∥ b)", "relative_intensity": 11, "raman_active": true, "kinetic_energy": "O 85%", "motion": "bends Ge₂O₇ groups"}, {"frequency_cm-1": 291, "symmetry": "A (∥ b)", "relative_intensity": 5, "raman_active": true, "kinetic_energy": "O 35%, Zr 32%, Ge 30%"}, {"frequency_cm-1": 313, "symmetry": "B (⊥ b)", "relative_intensity": 1, "raman_active": true, "kinetic_energy": "O 70%, Ge 17%", "motion": "bends Ge₂O₇ groups"}, {"frequency_cm-1": 326, "symmetry": "B (⊥ b)", "relative_intensity": 13, "raman_active": true, "kinetic_energy": "O 49%, Ge 28%, Zr 22%"}, {"frequency_cm-1": 327, "symmetry": "A (∥ b)", "relative_intensity": 28, "raman_active": true, "kinetic_energy": "O 64%, Ge 35%", "motion": "bends Ge₂O₇ groups"}, {"frequency_cm-1": 363, "symmetry": "A (∥ b)", "relative_intensity": 0, "raman_active": true, "kinetic_energy": "O 96%", "motion": "bends Ge₂O₇ groups"}, {"frequency_cm-1": 378, "symmetry": "B (⊥ b)", "relative_intensity": 7, "raman_active": true, "kinetic_energy": "O 82%", "motion": "bends Ge₂O₇ groups"}, {"frequency_cm-1": 381, "symmetry": "A (∥ b)", "relative_intensity": 2, "raman_active": true, "kinetic_energy": "O 61%, Ge 33%", "motion": "bends Ge₂O₇ groups"}, {"frequency_cm-1": 437, "symmetry": "A (∥ b)", "relative_intensity": 29, "raman_active": true, "kinetic_energy": "O 52%, Ge 48%", "motion": "stretches Ge–O symmetrically"}, {"frequency_cm-1": 449, "symmetry": "B (⊥ b)", "relative_intensity": 20, "raman_active": true, "kinetic_energy": "O 67%, Ge 20%", "motion": "bends Ge₂O₇ groups"}, {"frequency_cm-1": 487, "symmetry": "A (∥ b)", "relative_intensity": 4, "raman_active": true, "kinetic_energy": "O 95%", "motion": "bends Ge₂O₇ groups"}, {"frequency_cm-1": 695, "symmetry": "B (⊥ b)", "relative_intensity": 100, "raman_active": true, "kinetic_energy": "O 84%, Ge 16%", "motion": "stretches Ge–O antisymmetrically"}, {"frequency_cm-1": 735, "symmetry": "A (∥ b)", "relative_intensity": 73, "raman_active": true, "kinetic_energy": "O 88%", "motion": "stretches Ge–O antisymmetrically"}, {"frequency_cm-1": 735, "symmetry": "B (⊥ b)", "relative_intensity": 62, "raman_active": true, "kinetic_energy": "O 87%", "motion": "stretches Ge–O antisymmetrically"}, {"frequency_cm-1": 743, "symmetry": "A (∥ b)", "relative_intensity": 0, "raman_active": true, "kinetic_energy": "O 88%", "motion": "stretches Ge–O antisymmetrically"}, {"frequency_cm-1": 753, "symmetry": "B (⊥ b)", "relative_intensity": 22, "raman_active": true, "kinetic_energy": "O 93%", "motion": "stretches Ge–O"}, {"frequency_cm-1": 861, "symmetry": "A (∥ b)", "relative_intensity": 2, "raman_active": true, "kinetic_energy": "O 97%", "motion": "stretches Ge–O symmetrically"}, {"frequency_cm-1": 888, "symmetry": "B (⊥ b)", "relative_intensity": 11, "raman_active": true, "kinetic_energy": "O 96%", "motion": "stretches Ge–O antisymmetrically"}]}}, "ground_state": {"method": "r²SCAN", "program": "dft", "energy_above_hull_meV_per_atom": 94, "magnetic_order": "none"}, "notes_on_the_results": {"notes": ["No line or strength counts as a value, since the structure is unstable.", "The Born charges, as means over directions and each element's atoms, are 5.41 for Zr, 3.43 for Sn, 3.86 for Ge and −2.37 for O. A line's dipole needn't follow from the mean Born charges, since their principal values run from 2.51 to 4.29 for Sn and from −3.86 to −1.14 for O.", "An imaginary frequency means that in r²SCAN the crystal would distort along that vibration. Moving the atoms along the vibration at 41i cm⁻¹ would lower the space group to P1."]}, "run_times": {"this_property": ["r²SCAN DFPT Γ-point phonons, permittivity and Born charges with their ground state (11 atoms, 64 k-points, further k-points of its own for the field's response): 47 s on 16 vCPUs (Intel Xeon)."]}}